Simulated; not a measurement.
{"subject": "4H-SiC with Mg on 1.56% of the Si sites (7.6×10²⁰ cm⁻³)", "series": ["Dopants on 1.56% of the Si sites of 4H-SiC (7.6×10²⁰ cm⁻³)", "Mg on Si in 4H-SiC"], "host": {"name": "4H-SiC", "space_group": "P6_3mc", "conventional_vectors_ang": {"a": [1.539, -2.665, 0.0], "b": [-3.078, 0.0, 0.0], "c": [0.0, 0.0, -10.077]}, "about": "Its lattice was relaxed beforehand in our DFT code, with r²SCAN.", "conduction_edge_at": "M", "valence_edge_at": "Γ"}, "cell": {"about": "One neutral dopant in a periodic cell with the undoped lattice, so the dopants form an ordered array, all of them substitutional, with no pairs, clusters or compensating defects. It doesn't show whether so much can be dissolved, or how much of it would be active in a real sample. In particular, one neutral dopant can't form a negative DX centre by taking another's electron.", "formula": "Si63C64Mg", "nearest_dopants_apart_ang": 10.1, "vectors_ang": [[0.0, 0.0, 10.077], [12.311, 0.0, 0.0], [-6.156, 10.662, 0.0]]}, "structure": {"method": "r²SCAN in VASP 6.6.1 (our patched build), on a k-mesh of 3×3×3, through Γ, with our own optimiser. PBEsol first relaxed 12 starts with no symmetry in a cell of 72 atoms: the dopant on each of the 2 distinct sites, and on the best one or two, with its neighbours moved out or in, with a bond broken in either of two ways, and shaken. r²SCAN then relaxed the lowest few there, each with the symmetry that it nearly had, and the best once more with no symmetry and a bond stretched. The lowest, and up to three others that might be lower at this concentration, were then relaxed in this cell. A form with less symmetry is taken only if it's lower by about 0.03 eV. In r²SCAN, a dopant whose valence differs from the replaced atom's began with a moment, and unless one is given lost it, or was lower without it. A hybrid's own relaxation, which wasn't run, might trap a carrier that this leaves free.", "site": "Si 2a, beside 4 C (quasi-cubic)", "point_group": "3m", "keeps_the_site's_symmetry": true, "dopant's_move_ang": 0.03, "bonds_ang": ["C 2.099", "C 2.099", "C 2.099", "C 2.109"], "moment_bohr_magnetons": 2.0, "the_replaced_atom's_bonds_ang": ["C 1.883", "C 1.883", "C 1.883", "C 1.889"], "atoms_near_the_dopant_ang": ["Mg 0.000 0.000 0.000", "C 0.000 -1.993 -0.660", "C -1.726 0.996 -0.660", "C 1.726 0.996 -0.660", "C 0.000 0.000 2.109", "Si 0.000 -1.806 -2.495", "Si -1.564 0.903 -2.495", "Si 1.565 0.903 -2.495", "C 0.000 0.000 -3.090", "Si -1.548 2.683 0.039", "Si 1.550 -2.682 0.039", "Si 3.097 -0.001 0.039", "Si 1.548 2.683 0.039", "Si -3.097 -0.001 0.039", "Si -1.550 -2.682 0.039", "Si -1.541 -0.889 2.570", "Si 1.541 -0.889 2.570", "Si 0.000 1.779 2.570", "C 3.081 -1.779 -0.592", "C 0.000 3.557 -0.592", "C -3.081 -1.779 -0.592", "C -1.539 2.669 1.927", "C 1.542 -2.667 1.927", "C 3.081 -0.002 1.927", "C 1.539 2.669 1.927", "C -3.081 -0.002 1.927", "C -1.542 -2.667 1.927"], "other_forms": [{"energy_over_it_eV": 0.05, "site": "Si 2b, beside 4 C (hexagonal)", "point_group": "3m", "keeps_the_site's_symmetry": true, "dopant's_move_ang": 0.0, "bonds_ang": ["C 2.094", "C 2.094", "C 2.094", "C 2.109"], "moment_bohr_magnetons": 2.0}], "notes": ["Another site or form lies close, and the other methods might prefer it."]}, "lattice_strain": {"method": "r²SCAN in VASP 6.6.1 (our patched build): the doped cell's stress, less the undoped cell's and corrected for the plane waves' cutoff and the forces left on its atoms, over the host's stiffness. This is the strain that would free the cell, to first order, averaged over the dopant's orientations. It includes the free carriers' own effect. The bands below are at the undoped lattice, and the gap's further change is the undoped host's under this strain, in r²SCAN.", "known_error": "Against measured lattices, for 17 dopants in Si, Ge, diamond, GaAs, GaSb and two oxides, the median error in the strain over the dopants' density was 0.25 Å³, or 9%, with every sign right, which passed our check. In those oxides, Nb's in SrTiO₃ was 1% too large, and Sn's in In₂O₃ 37% too small. It has no layered host.", "mean_linear_strain_percent": 0.186, "by_axis_percent": {"across c": 0.189, "along c": 0.18}, "linear_strain_over_the_dopants'_density_ang3": 2.46, "gap's_further_change_eV": -0.002}, "bands": {"method": "Each method is a self-consistent run in VASP 6.6.1 (our patched build) on the structure above, with a Gaussian smearing of 0.08 eV and no spin–orbit coupling. Our own script unfolds its orbitals by projecting them on the host's Bloch states. A doped cell's band edge is where most of the weight of the host's edge state has gone, so the dopant's own states may lie in the gap beyond it. Where the dopant splits degenerate states, an edge or valley is the mean of those that fold onto one k-point of the cell. Changes are from the same cell with no dopant, and an edge's own shift is against the mean potential at the cores of the host's atoms beyond the dopant's neighbours. A share on an atom is that of the weight within all the atoms' spheres. Carriers count as free where over half of their orbital (or 35%, if that gives a whole number of them) lies on the host's few states nearest the edge, or nearly all on its nearest dozen, and the edge itself holds some. Two filled orbitals that share one such state evenly count as one. The plane waves reach 430 eV, with the PAW files C_GW, Mg_GW and Si_GW. Levels are from the doped cell's valence edge, and their ranges are over the k-points that were run. The dopant's own are the states with over a quarter of their weight on it, within the energies that were looked at. For these levels, an edge that isn't well defined is taken as the undoped cell's, aligned by the potential at the cores, or, in a cell with no free carriers or partly filled band, as its lowest empty level, if that is higher.", "known_error": "Which of a dopant's carriers are bound, and its own levels, weren't checked against measurements, and one dopant in a cell can't be a mixture of charge states. Mo on 6.25% of In₂O₃'s In sites has no free electrons here in HSE06, though measured Mo-doped films have 2 to 5×10²⁰ cm⁻³. In our tests on F in ZnO and Al in Si, a cutoff of 620 eV with finer grids moved the meta-GGAs' change of gap, Fermi level and mass by at most 1%. For Al in 54 atoms of Si, a finer k-mesh moved HSE06's by 3%, 1% and under 1%. The array's shape matters. For 147 dopants in two shapes of cell, scaled to one concentration, r²SCAN's change of gap differed by a median of 0.012 eV (28% of it), and for one in ten by over 0.04 eV, or more than its own size.", "HSE06, a screened hybrid": {"k_mesh": "2×2×2, shifted off Γ", "spin": "It was started with a moment, and the array's moments are all parallel. An edge's level is the two spins' mean.", "outcome": "It gives no free carriers.", "moment_bohr_magnetons": {"cell": 2.0, "in_the_dopant's_sphere": 0.05, "in_its_neighbours'": 0.71}, "undoped_gap_eV": 3.136, "gap_change_eV": 0.064, "conduction_edge": {"shift_eV": 0.034, "weight_kept_percent": 99, "on_the_dopant_percent": 0.3, "split_in_the_minority_spin_between": [{"shift_eV": 0.011, "weight_percent": 66}, {"shift_eV": 0.082, "weight_percent": 32}], "minority_spin_over_majority_eV": 0.004}, "valence_edge": {"shift_eV": -0.03, "weight_kept_percent": 82, "on_the_dopant_percent": 0.5, "split_in_the_minority_spin_between": [{"shift_eV": -0.081, "weight_percent": 82}, {"shift_eV": 0.875, "weight_percent": 16}], "minority_spin_over_majority_eV": -0.101}, "gap_between_the_cell's_filled_and_empty_bands_at_the_k_points_run_eV": 0.002, "valence_band_at_the_level_that_one_hole_for_each_dopant_would_reach": {"slope_over_the_undoped_band's": 0.91, "at_each_pair_of_k_points": [0.91, 0.91], "with_only_the_seven_nearest_put_down_to_the_array": 0.88, "with_the_array's_own_slowing": 0.78, "weight_kept_percent": 78, "on_the_dopant_percent": 0.7, "mostly_in_its_shell": "p", "on_the_replaced_atom_when_undoped_percent": 0.4}, "impurity_bands_in_the_gap": [{"spin": "minority", "range_at_its_few_k_points_eV": [0.37, 0.63], "on_the_dopant_percent": 6, "on_its_neighbours_percent": 49, "can_hold_electrons": 1}, {"spin": "minority", "range_at_its_few_k_points_eV": [0.64, 0.91], "on_the_dopant_percent": 5, "on_its_neighbours_percent": 44, "can_hold_electrons": 2}], "energies_looked_at_eV": [-1.0, 6.7], "notes": ["The cell's own gap is narrower than that between these edges, since other states lie between them.", "Its k-mesh is too coarse to give a wide band's mean level or filling, and may part one such band into several entries."]}, "r²SCAN, a meta-GGA": {"k_mesh": "4×4×4, shifted off Γ", "spin": "It was started with a moment, and the array's moments are all parallel. An edge's level is the two spins' mean.", "outcome": "It gives no free carriers to the host's bands. The Fermi level lies in a partly filled band of the dopant's own making.", "moment_bohr_magnetons": {"cell": 2.0, "in_the_dopant's_sphere": 0.05, "in_its_neighbours'": 0.67}, "undoped_gap_eV": 2.605, "conduction_edge": {"shift_eV": 0.037, "weight_kept_percent": 99, "on_the_dopant_percent": 0.2, "split_in_the_minority_spin_between": [{"shift_eV": 0.013, "weight_percent": 65}, {"shift_eV": 0.09, "weight_percent": 32}], "minority_spin_over_majority_eV": 0.006}, "valence_edge": {"note": "It isn't well defined, since the dopant spreads its weight over levels that lie well apart.", "split_in_the_minority_spin_between": [{"shift_eV": -0.085, "weight_percent": 76}, {"shift_eV": 0.513, "weight_percent": 22}]}, "valence_band_at_the_level_that_one_hole_for_each_dopant_would_reach": {"slope_over_the_undoped_band's": 0.9, "at_each_pair_of_k_points": [0.9, 0.9], "with_only_the_seven_nearest_put_down_to_the_array": 0.88, "with_the_array's_own_slowing": 0.76, "weight_kept_percent": 74, "on_the_dopant_percent": 0.8, "mostly_in_its_shell": "p", "on_the_replaced_atom_when_undoped_percent": 0.4}, "impurity_bands_in_the_gap": [{"spin": "minority", "mean_eV": 0.28, "range_eV": [0.02, 0.51], "filled_percent": 33, "on_the_dopant_percent": 5, "on_its_neighbours_percent": 43, "can_hold_electrons": 3}], "energies_looked_at_eV": [-1.1, 6.1]}, "TASK, a meta-GGA made for band gaps": {"k_mesh": "4×4×4, shifted off Γ", "spin": "It was started with a moment, and the array's moments are all parallel. An edge's level is the two spins' mean.", "outcome": "It gives no free carriers to the host's bands. The Fermi level lies in a partly filled band of the dopant's own making.", "moment_bohr_magnetons": {"cell": 2.0, "in_the_dopant's_sphere": 0.05, "in_its_neighbours'": 0.69}, "undoped_gap_eV": 2.955, "conduction_edge": {"shift_eV": 0.042, "weight_kept_percent": 99, "on_the_dopant_percent": 0.2, "split_in_the_minority_spin_between": [{"shift_eV": 0.014, "weight_percent": 66}, {"shift_eV": 0.098, "weight_percent": 32}], "minority_spin_over_majority_eV": 0.003}, "valence_edge": {"note": "It isn't well defined, since the dopant spreads its weight over levels that lie well apart.", "split_in_the_minority_spin_between": [{"shift_eV": -0.087, "weight_percent": 74}, {"shift_eV": 0.493, "weight_percent": 24}]}, "valence_band_at_the_level_that_one_hole_for_each_dopant_would_reach": {"slope_over_the_undoped_band's": 0.89, "at_each_pair_of_k_points": [0.89, 0.88], "with_only_the_seven_nearest_put_down_to_the_array": 0.86, "with_the_array's_own_slowing": 0.73, "weight_kept_percent": 71, "on_the_dopant_percent": 0.8, "mostly_in_its_shell": "p", "on_the_replaced_atom_when_undoped_percent": 0.4}, "impurity_bands_in_the_gap": [{"spin": "minority", "mean_eV": 0.26, "range_eV": [-0.04, 0.49], "filled_percent": 33, "on_the_dopant_percent": 4, "on_its_neighbours_percent": 42, "can_hold_electrons": 3}], "energies_looked_at_eV": [-1.1, 6.5]}, "LAK, a meta-GGA made for gaps and bonding": {"k_mesh": "4×4×4, shifted off Γ", "spin": "It was started with a moment, and the array's moments are all parallel. An edge's level is the two spins' mean.", "outcome": "It gives no free carriers to the host's bands. The Fermi level lies in a partly filled band of the dopant's own making.", "moment_bohr_magnetons": {"cell": 2.0, "in_the_dopant's_sphere": 0.05, "in_its_neighbours'": 0.68}, "undoped_gap_eV": 3.008, "conduction_edge": {"shift_eV": 0.036, "weight_kept_percent": 99, "on_the_dopant_percent": 0.3, "split_in_the_minority_spin_between": [{"shift_eV": 0.01, "weight_percent": 66}, {"shift_eV": 0.087, "weight_percent": 32}], "minority_spin_over_majority_eV": 0.0}, "valence_edge": {"note": "It isn't well defined, since the dopant spreads its weight over levels that lie well apart.", "split_in_the_minority_spin_between": [{"shift_eV": -0.083, "weight_percent": 77}, {"shift_eV": 0.535, "weight_percent": 22}]}, "valence_band_at_the_level_that_one_hole_for_each_dopant_would_reach": {"slope_over_the_undoped_band's": 0.87, "at_each_pair_of_k_points": [0.88, 0.87], "with_only_the_seven_nearest_put_down_to_the_array": 0.85, "with_the_array's_own_slowing": 0.72, "weight_kept_percent": 70, "on_the_dopant_percent": 1.0, "mostly_in_its_shell": "p", "on_the_replaced_atom_when_undoped_percent": 0.4}, "impurity_bands_in_the_gap": [{"spin": "minority", "mean_eV": 0.31, "range_eV": [0.05, 0.54], "filled_percent": 33, "on_the_dopant_percent": 5, "on_its_neighbours_percent": 44, "can_hold_electrons": 3}], "energies_looked_at_eV": [-1.1, 6.5]}, "agreement": "The methods agree on the number of free carriers."}, "run_times": ["PBEsol relaxation of a doped cell in VASP, 12 runs (72 atoms): 172 to 478 s each on 8 vCPUs (AMD EPYC, Intel Xeon).", "r²SCAN relaxation of a doped cell in VASP, 5 runs (72 to 128 atoms): 753 to 2,779 s each on 32 vCPUs (AMD EPYC, Intel Xeon).", "r²SCAN stress of the doped cell in VASP (128 atoms): 2,133 s on 32 vCPUs (AMD EPYC).", "r²SCAN stress of the undoped cell in VASP (128 atoms): 677 s on 32 vCPUs (AMD EPYC).", "r²SCAN bands of the doped cell in VASP (128 atoms): 2,254 s on 32 vCPUs (AMD EPYC).", "r²SCAN bands of the undoped cell in VASP (128 atoms): 928 s on 32 vCPUs (AMD EPYC).", "TASK bands of the doped cell in VASP (128 atoms): 1,475 s on 32 vCPUs (Intel Xeon).", "TASK bands of the undoped cell in VASP (128 atoms): 501 s on 32 vCPUs (Intel Xeon).", "LAK bands of the doped cell in VASP (128 atoms): 1,555 s on 32 vCPUs (AMD EPYC).", "LAK bands of the undoped cell in VASP (128 atoms): 839 s on 32 vCPUs (AMD EPYC).", "HSE06 bands of the doped cell in VASP (128 atoms): 11,540 s on 32 vCPUs (AMD EPYC).", "HSE06 bands of the undoped cell in VASP (128 atoms): 6,507 s on 32 vCPUs (AMD EPYC)."]}